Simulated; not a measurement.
{"step": "MoO(EtCp)* → Mo(EtCp)* + O*", "abbreviations": {"EtCp": "ethylcyclopentadienyl, C7H9"}, "face": "Mo(110)", "about": "Part of a network of reactions for the thermal atomic layer deposition of Mo on itself. The slab was cut from the crystal at rev-vdW-DF2's lattice (a = 3.149 Å), and is 6.7 Å thick, with its lowest 50% of atoms held. In rev-vdW-DF2's tests of this slab with Cl, CO and an adatom, a finer k-mesh than the energies' moved an energy of adsorption by up to 0.03 eV (1.5%), a wider cell (where the site was the same) by 0.02 eV (0.8%), and more held layers by 0.02 eV (0.9%), where the percentages are of those energies' mean size. ", "method": "Plane-wave PAW DFT in our DFT code. rev-vdW-DF2 made the structures and vibrations, from starts that learned potentials proposed, and r²SCAN+rVV10, optB88-vdW and RPBE are single points on those structures. optB88-vdW is close kin to rev-vdW-DF2, so their agreement shows little, and RPBE has no dispersion, so it binds large fragments too weakly. A star marks what is adsorbed. Each fragment is alone in its cell on a clean face, where a film that grows is crowded and rough. Energies are electronic, with no zero-point energy unless they say so. The slab is Mo64, with its lowest 32 atoms held, in a cell of 1.12 nm² by 25 Å, with a dipole correction. Its k-mesh is 2×2 shifted for structures and 3×3 for energies, which are extrapolated from a Gaussian smearing of 0.2 eV. Each energy had a search for lower electronic states. rev-vdW-DF2's also tested for a magnet, and the other methods have spin only where it found one. Wavenumbers are with the slab held still, so by the reduced mass the stretch of a bond to one of its atoms is too low, by up to about half where that atom is much the lighter. Reactants and products are each at their lowest found, and apart, from runs that aren't among those timed here. Atoms count as bonded within 1.22 times the sum of their covalent radii plus 0.1 Å, and hollows of different stacking aren't told apart.", "search": "The learned potential PET-MAD began 18 scans and 40 guesses with the bonds half made, and refined the lowest, which it also tried at 24 other places. Another learned potential climbed from 32 copies of the lowest tops. DFT tried 4 of the lowest paths, and a lower one may exist. Moves between sites and conformers are taken to be faster than the step. One calculator jumped between all these structures, which is the likely cause of any warning on its trajectory's energy.", "known_errors": ["Against 15 barriers of small molecules on Ru, Rh, Ir and NiAl, derived from measurements (three are those of functionals that match molecular beams, one of them RPBE), the mean absolute error was 0.41 eV (46% of the mean size) in rev-vdW-DF2, 0.50 (55%) in r²SCAN+rVV10, 0.35 (39%) in optB88-vdW and 0.16 (18%) in RPBE. On average rev-vdW-DF2 put the 7 from the gas 0.56 eV (77%) too low, the 5 splittings on the surface 0.29 eV (31%) too low and the 3 recombinations 0.28 eV (22%) too high. In rev-vdW-DF2, 29 differences between them of over 0.2 eV (0.87 on average) were 58% off, and 86% had the right sign. So rev-vdW-DF2 missed our pass mark (0.2 eV and 25%, with differences under 50% off and 85% right in sign). RPBE met it. Trends between faces are barely tested. No measured case had a halogen, a precursor or a large ligand, or was on Mo or a silicide.", "In all 26 whole reactions that were checked against tabulated enthalpies (of metal halides, carbonyls and RuO₄), all four methods put the way from the gaseous precursor to the film too far uphill, by a mean 1.6 to 1.9 eV a molecule (47% to 57% of the mean size). Their spread doesn't show this error, and how it's shared among the steps is unknown.", "A random 162 steps were searched again on PET-MAD alone, about three times as hard and from another seed. In rev-vdW-DF2 its top was over 0.1 eV lower (about 14% of a typical barrier) in 24, and that much higher in 11. Only 10 of the lower ones were converged saddles that lead to the products, and those were at most 0.5 eV lower.", "As a test of the program alone, VASP made r²SCAN+rVV10 single points on the same structures for 1099 steps of smaller fragments without spin. Its barriers differed from our DFT code's by a mean 0.004 eV (0.6% of their mean size), and by at most 0.03."], "outcome": "The top is a saddle that was converged on DFT's forces, with a negative curvature along its mode. DFT relaxations from its two sides gave the structures before and after it. Those could stop at 0.05 eV/Å, so either may be a shelf and no true minimum.", "top_above_the_reactants_eV": {"r²SCAN+rVV10": 0.84, "optB88-vdW": 0.67, "RPBE": 0.37}, "reaction_energy_eV": {"rev-vdW-DF2": -0.01, "r²SCAN+rVV10": -0.01, "optB88-vdW": 0.07, "RPBE": 0.25, "range": "0.26 eV, of values near zero (0.08 eV without RPBE)", "signs": "too near zero to tell"}, "rates": {"about": "By transition-state theory, at kT/h over the highest in free energy of the top and the two sides, with no tunnelling, diffusion or count of equivalent paths. Where two fragments meet, a constant is per site, and is to be multiplied by both coverages. The adsorbate's atoms vibrate harmonically on a rigid slab, with imaginary modes and those under 50 cm⁻¹ raised to that, which understates the entropy of what is loosely bound.", "°C": [200, 300, 400], "forward": {"rev-vdW-DF2_zero_point_change_to_the_top_eV": 0.08, "rev-vdW-DF2_prefactor_over_the_top_at_300_°C_per_s": "2.0e+13", "log10_rate_constant_per_s": {"rev-vdW-DF2": [3.9, 5.6, 6.7], "r²SCAN+rVV10": [3.6, 5.3, 6.5], "optB88-vdW": [5.3, 6.7, 7.7], "RPBE": [8.5, 9.4, 10.0], "range": [4.9, 4.1, 3.5], "range_without_RPBE": [1.7, 1.4, 1.2]}}, "backward": {"rev-vdW-DF2_zero_point_change_to_the_top_eV": 0.12, "rev-vdW-DF2_prefactor_over_the_top_at_300_°C_per_s": "3.6e+13", "log10_rate_constant_per_s": {"rev-vdW-DF2": [3.6, 5.3, 6.6], "r²SCAN+rVV10": [3.2, 5.1, 6.3], "optB88-vdW": [5.7, 7.1, 8.1], "RPBE": [11.0, 11.4, 11.7], "range": [7.8, 6.3, 5.4], "range_without_RPBE": [2.5, 2.0, 1.8]}}}, "in_rev-vdW-DF2": {"apart": {"MoO(EtCp)*": "Mo to 4 Mo; C to 1 Mo (×2); C to 3 Mo; H to 1 Mo; O to 3 Mo", "Mo(EtCp)*": "Mo to 4 Mo; H to 1 Mo; C to 1 Mo (×3); C to 3 Mo; C to 2 Mo", "O*": "O to 3 Mo"}, "along_the_path": {"before": {"eV_against_the_top_on_the_structures_mesh": -0.07, "parting_Mo1–O18_Å": 2.23, "bonded": "Mo to 4 Mo; O to 3 Mo"}, "top": {"eV_against_the_top_on_the_structures_mesh": 0.0, "parting_Mo1–O18_Å": 2.65, "bonded": "Mo to 4 Mo; O to 3 Mo"}, "after": {"eV_against_the_top_on_the_structures_mesh": -0.47, "parting_Mo1–O18_Å": 3.56, "bonded": "Mo to 4 Mo; O to 3 Mo"}}, "at_the_top": {"bonds_to_the_slab_Å": {"Mo1–Mo(s)": [2.49, 2.62, 2.65, 3.27], "O18–Mo(s)": [2.04, 2.11, 2.13]}, "own_bonds_Å": {"C2–C6": 1.52, "Mo1–C9": 2.41, "C6–C9": 1.5, "Mo1–C10": 2.33, "C9–C10": 1.44, "Mo1–C12": 2.32, "C10–C12": 1.44, "Mo1–C14": 2.36, "C12–C14": 1.43, "Mo1–C16": 2.39, "C9–C16": 1.43, "C14–C16": 1.42}, "bader_charge_e": -0.93, "bader_charges_e": {"Mo1": 0.56, "C2": 0.02, "C6": 0.07, "C9": -0.1, "C10": -0.16, "C12": -0.14, "C14": -0.13, "C16": -0.14, "O18": -1.11}, "work_function_eV": {"clean": 4.84, "with_it": 4.15}, "d_band_centre_of_the_bonded_atoms_when_clean_eV": -0.21, "largest_move_of_a_slab_atom_Å": 0.18, "wavenumbers_cm-1": "73i 32 39 55 85 107 148 159 210 222 250 304 315 342 351 414 438 568 572 619 744 760 787 817 828 858 889 968 1005 1028 1040 1047 1050 1178 1217 1235 1293 1335 1351 1359 1381 1402 1431 1443 1459 2844 2893 2911 2975 3010 3107 3127 3132 3149", "structure_Å": "Mo1 0.00 0.00 1.93; C2 -3.69 0.26 3.72; H3 -3.51 0.84 4.63; H4 -3.44 0.90 2.86; H5 -4.77 0.04 3.66; C6 -2.88 -1.03 3.69; H7 -3.16 -1.66 4.55; H8 -3.16 -1.63 2.79; C9 -1.40 -0.85 3.70; C10 -0.43 -1.83 3.30; H11 -0.66 -2.83 2.94; C12 0.88 -1.33 3.61; H13 1.82 -1.86 3.45; C14 0.73 -0.03 4.17; H15 1.53 0.64 4.48; C16 -0.66 0.27 4.21; H17 -1.10 1.21 4.54; O18 -1.17 2.29 1.32; Mo(s) 2.00 -1.80 0.07; Mo(s) 1.28 0.76 -0.06; Mo(s) -0.70 -1.79 0.11; Mo(s) -1.70 0.68 0.06; Mo(s) 0.20 3.23 0.14; Mo(s) -2.58 3.31 0.07"}}, "notes_on_the_results": {"doubts": ["Mo(EtCp)* has a ring that lies on the slab, and holds its Mo by only one carbon, so it's well on the way to splitting."]}, "run_times": ["a search for a fragment's poses with the learned potential PET-MAD (82 atoms): 556 s on 16 vCPUs (AMD EPYC).", "a search for a step's saddles with the learned potential PET-MAD (82 atoms): 1,341 s on 16 vCPUs (Intel Xeon).", "rev-vdW-DF2 search for a saddle and its ends in our DFT code, with the learned potential PET-MAD choosing the steps, 2 runs (82 atoms): 1,267 to 2,408 s each on 16 vCPUs (Intel Xeon).", "rev-vdW-DF2 relaxation of a slab in our DFT code (64 atoms): 29 s on 16 vCPUs (AMD EPYC).", "rev-vdW-DF2 single point on a slab in our DFT code, with a search for lower electronic states, 3 runs (64 to 82 atoms): 20 to 727 s each on 16 vCPUs (AMD EPYC, Intel Xeon).", "r²SCAN+rVV10 single point on a slab in our DFT code, with a search for lower electronic states, 2 runs (64 to 82 atoms): 166 to 663 s each on 16 vCPUs (AMD EPYC, Intel Xeon).", "optB88-vdW single point on a slab in our DFT code, with a search for lower electronic states, 2 runs (64 to 82 atoms): 41 to 69 s each on 16 vCPUs (AMD EPYC).", "RPBE single point on a slab in our DFT code, with a search for lower electronic states, 2 runs (64 to 82 atoms): 44 to 45 s each on 16 vCPUs (AMD EPYC).", "searches for saddles and their ends with a learned potential, and not DFT (82 atoms): 30 s on one shared H100.", "rev-vdW-DF2 force constants of an adsorbate by finite differences in our DFT code, 3 runs (82 atoms): 528 to 1,971 s each on 16 vCPUs (AMD EPYC, Intel Xeon)."]}